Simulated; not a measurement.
{"formula": "YMgNi4", "space_group": "F-43m", "property": "phonon spectrum", "method": {"name": "harmonic phonons by finite displacements in r²SCAN", "program": "The DFT code for the forces and phonopy 4.13 for the interpolation, with our own scripts for the force constants and sums", "known_error": "In our tests on crystals that r²SCAN makes magnetic metals, the highest optical frequency at Γ, without any longitudinal shift, was typically 4% from the measured one and at worst 19% (12 crystals), but it gave a stable ferromagnet (hcp Co) a large imaginary mode in two programs."}, "notes": ["The force constants are from frozen waves at 6 distinct wavevectors, on a superlattice that is at least 13 Å across.", "The electrons are smeared by 0.15 eV, which weakens any anomaly that comes from the Fermi surface.", "The sums over the modes are given whether or not the crystal survives to each temperature, and leave out anharmonicity, thermal expansion, the electrons' part and the spins' part.", "The k-points can move a metal's low modes far: in our tests a denser mesh raised one by half in one metal, and made a large imaginary one real in another.", "The spectrum is that of this magnetic state, and weak moments that the real metal lacks could hide an instability.", "An instability that the Fermi surface causes between the calculated wavevectors could be missed, as could a weak one to a uniform strain.", "The Debye temperature is that of a Debye spectrum with the same mean frequency, and can lie far from the usual one, which rests on the sound waves.", "The dispersion's lines are in the reciprocal axes of the conventional cell, and run from Γ up to the wave that doubles the primitive cell. A point with * is interpolated, which is least sure for the lowest branches, and can make a real mode imaginary."], "caution": "The crystal's structure or ground state is in some doubt; see the notes after the results.", "structure": {"cell": {"a": 6.944}, "sites": [["Y", "4a", 0, 0, 0], ["Mg", "4c", 0.25, 0.25, 0.25], ["Ni", "16e", 0.6236, 0.6236, 0.6236]], "relaxed_in": "r²SCAN", "starting_structure": "a calculated one from the Materials Project"}, "values": {"has_imaginary_modes": false, "highest_frequency_cm-1": 298, "optical_frequencies_at_gamma_cm-1": [149, 149, 149, 159, 159, 159, 200, 200, 241, 241, 241, 262, 262, 262, 298], "frequencies_at_zone_boundary_cm-1": {"L": [94, 94, 116, 116, 145, 145, 175, 175, 179, 192, 192, 225, 225, 234, 258, 264, 264, 281], "X": [110, 110, 123, 123, 152, 163, 172, 172, 180, 191, 194, 215, 215, 244, 251, 267, 267, 272]}, "dispersion_cm-1": {"(ζ, 0, 0)": {"ζ = 0": [0, 0, 0, 149, 149, 149, 159, 159, 159, 200, 200, 241, 241, 241, 262, 262, 262, 298], "ζ = 1/4*": [38, 38, 64, 147, 147, 152, 158, 160, 160, 198, 198, 236, 236, 242, 259, 264, 264, 296], "ζ = 1/2": [72, 72, 121, 139, 139, 156, 158, 167, 167, 192, 198, 225, 225, 242, 253, 266, 266, 290], "ζ = 3/4*": [98, 98, 129, 129, 152, 161, 167, 172, 172, 184, 200, 217, 217, 244, 249, 267, 267, 279], "ζ = 1": [110, 110, 123, 123, 152, 163, 172, 172, 180, 191, 194, 215, 215, 244, 251, 267, 267, 272]}, "(ζ, ζ, 0)": {"ζ = 0": [0, 0, 0, 149, 149, 149, 159, 159, 159, 200, 200, 241, 241, 241, 262, 262, 262, 298], "ζ = 1/4*": [46, 54, 91, 146, 147, 150, 157, 157, 168, 196, 197, 232, 236, 238, 260, 261, 266, 294], "ζ = 1/2": [86, 98, 132, 132, 145, 154, 161, 168, 175, 188, 193, 221, 230, 237, 251, 263, 271, 282], "ζ = 3/4*": [111, 113, 119, 132, 152, 161, 162, 163, 185, 187, 197, 216, 220, 242, 249, 266, 268, 273], "ζ = 1": [110, 110, 123, 123, 152, 163, 172, 172, 180, 191, 194, 215, 215, 244, 251, 267, 267, 272]}, "(ζ, ζ, ζ)": {"ζ = 0": [0, 0, 0, 149, 149, 149, 159, 159, 159, 200, 200, 241, 241, 241, 262, 262, 262, 298], "ζ = 1/8*": [30, 30, 59, 149, 149, 149, 159, 159, 161, 198, 198, 237, 239, 239, 262, 262, 262, 297], "ζ = 1/4*": [57, 57, 110, 140, 140, 148, 163, 165, 165, 196, 196, 232, 234, 234, 261, 263, 263, 292], "ζ = 3/8*": [81, 81, 126, 126, 142, 146, 169, 172, 172, 193, 193, 228, 228, 232, 259, 264, 264, 285], "ζ = 1/2": [94, 94, 116, 116, 145, 145, 175, 175, 179, 192, 192, 225, 225, 234, 258, 264, 264, 281]}}, "density_of_states": {"bin_width_cm-1": 20, "percent_of_modes": [0, 0, 1, 2, 4, 6, 9, 13, 13, 13, 4, 9, 9, 14, 3]}, "mean_frequency_cm-1": 188, "mean_frequency_by_element_cm-1": {"Y": 156, "Mg": 237, "Ni": 184}, "debye_temperature_of_the_mean_frequency_K": 360, "widest_gap_cm-1": 14, "branch_groups": [{"branches": 11, "range_cm-1": [0, 200], "kinetic_energy_percent": {"Ni": 73, "Y": 22}}, {"branches": 7, "range_cm-1": [214, 298], "kinetic_energy_percent": {"Ni": 57, "Mg": 35}}], "zero_point_energy_meV_per_atom": 34.9, "vibrational_free_energy_meV_per_atom": {"50 K": 35, "100 K": 32, "200 K": 17, "298 K": -9, "600 K": -131, "1000 K": -352}, "vibrational_entropy_J_per_K_mol_atoms": {"50 K": 1.8, "100 K": 8.2, "200 K": 20.8, "298 K": 29.7, "600 K": 46.5, "1000 K": 59.1}, "isochoric_heat_capacity_J_per_K_mol_atoms": {"50 K": 4.8, "100 K": 14.2, "200 K": 21.3, "298 K": 23.2, "600 K": 24.5, "1000 K": 24.8}, "isochoric_specific_heat_at_298_K_J_per_g_K": 0.4, "mean_on_site_force_constant_N_per_m": {"Y": 146, "Mg": 84, "Ni": 126}, "rms_displacement_along_one_axis_at_298_K_Å": {"Y": 0.075, "Mg": 0.091, "Ni": 0.076}, "rms_displacement_along_one_axis_at_0_K_Å": {"Y": 0.038, "Mg": 0.057, "Ni": 0.042}}, "ground_state": {"method": "r²SCAN", "program": "dft", "energy_above_hull_meV_per_atom": 0, "magnetic_order": "ferromagnetic", "kind_of_order_is_decided_in_this_method": false}, "notes_on_the_results": {"notes": ["The zone's boundary is listed only where a wave doubles the cell. The softest mode there has 66% of its kinetic energy on Ni and 30% on Y, and moves the atoms mostly across the wavevector.", "The forces are those of its calculated ferromagnetic order at 0 K.", "The remaining notes are on the crystal's structure and ground state.", "The magnetic order is undecided, since the lowest states are too close to rank with confidence. DFT often gives a metal weak moments that the real one lacks, so this one's may not be real."]}, "run_times": {"this_property": ["r²SCAN single point (6 atoms, 1,024 k-points, spin-polarised): 20 s on 4 vCPUs (AMD EPYC).", "r²SCAN single point, 24 runs (spin-polarised): from 41 s (6 atoms, 1,024 k-points) to 5.0 min (24 atoms, 256 k-points) on 16 vCPUs (AMD EPYC), summing to 68 min.", "phonopy, phonon spectrum and thermal properties from given force constants (6 atoms): 1 s on 4 vCPUs (AMD EPYC).", "phonopy, phonon density of states from given force constants (6 atoms): 1 s on 4 vCPUs (AMD EPYC).", "phonopy, phonon dispersion from given force constants (6 atoms): 1 s on 4 vCPUs (AMD EPYC).", "Together these used 18 vCPU-hours."]}}